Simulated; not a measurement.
{"formula": "YInBi", "space_group": "I4/mmm", "property": "orbital make-up of the electronic states", "method": {"name": "r²SCAN+rVV10, with Löwdin's projections of the states", "program": "our DFT code", "known_error": "In our tests on 61 crystals, our DFT code and VASP agreed within 0.05 eV on a centre and 1 point on a share nine times in ten, but another choice of orbitals often changes a share by 10 to 60% of itself, and typically moves a centre by 0.1 eV, or by 0.3 for an early metal's d and 0.7 for a metal's p."}, "notes": ["Our DFT code projects the states on free atoms' orbitals, made orthogonal by Löwdin's method, and our own script averages over energy, so counts and shares are approximate.", "A shell's centre is the mean energy of the middle 80% of its filled states, over all its element's atoms, and its marks are the means around their 10% and 90% points. Its count includes its share of the bonds, so a formally empty shell has one too.", "Energies are from the Fermi level, and states are counted down to −17 eV. A shell may have gaps between its marks, so its centre is a mean and needn't be a level. Weight in a distant band can pull a mark far out, and the centre too.", "Densities of states are of both spins, and are converged to about 5%, except beside narrow peaks and in dips. Those at the Fermi level are averaged over about 0.1 eV, so beside a steep edge they take in its tail.", "The rest of the states lies in shells that aren't named, such as most elements' outer s, or in no orbital, as between the atoms. Most metals' empty p shells aren't projected on, so their neighbours' counts and shares take in part of that weight.", "The d shell of Y is wide enough to take in part of the neighbours' states, so its weight in the filled states and at the Fermi level can be too high.", "These states are calculated without spin–orbit coupling, which would split Bi 6p and In 5p."], "structure": {"cell": {"a": 4.596, "c": 15.966}, "sites": [["Y", "4e", 0, 0, 0.14], ["In", "4c", 0, 0.5, 0], ["Bi", "4e", 0, 0, 0.3395]], "relaxed_in": "r²SCAN+rVV10", "starting_structure": "a calculated one from the Alexandria database"}, "values": {"filled_shells": {"Y 4d": {"electrons_per_atom": 2.1, "centre_eV": -2.33, "lower_mark_eV": null, "upper_mark_eV": -0.4}, "In 5s": {"electrons_per_atom": 1.3, "centre_eV": -5.21, "lower_mark_eV": -7.6, "upper_mark_eV": -0.9}, "In 5p": {"electrons_per_atom": 1.9, "centre_eV": null, "lower_mark_eV": null, "upper_mark_eV": -0.6}, "Bi 6s": {"electrons_per_atom": 1.6, "centre_eV": -11.04, "lower_mark_eV": -11.5, "upper_mark_eV": -8.3}, "Bi 6p": {"electrons_per_atom": 3.5, "centre_eV": -2.42, "lower_mark_eV": -4.7, "upper_mark_eV": -0.7}}, "states_at_the_fermi_level_per_eV_per_atom": 0.46, "mean_states_per_eV_per_atom_in_ranges_from_the_fermi_level": {"−1.5 to 0 eV": 0.48, "−0.3 to 0 eV": 0.56, "0 to 0.3 eV": 0.29, "0 to 1.5 eV": 0.47}, "shares_at_the_fermi_level_percent": {"Y 4d": 41, "In 5p": 25, "Bi 6p": 23, "In 5s": 6, "Bi 6s": 1, "the rest": 4}, "states_at_the_fermi_level_per_eV_per_atom_of_its_element": {"Y 4d": 0.56, "In 5s": 0.082, "In 5p": 0.35, "Bi 6s": 0.015, "Bi 6p": 0.32}}, "ground_state": {"method": "r²SCAN+rVV10", "program": "our DFT code", "energy_above_hull_meV_per_atom": 121, "magnetic_order": "none"}, "notes_on_the_results": {"notes": ["Part of In 5p lies far down, among the s bands, which pull its lower mark down to −8.8 eV, and can pull its centre too, which comes out at −3.23 eV, so neither is given as a value.", "Part of Y 4d lies far down, among the s bands, which pull its lower mark down to −7.5 eV, so that isn't given as a value.", "Within 1.5 eV of the Fermi level the density of states, per eV and atom and averaged over about 0.1 eV, is highest (0.69) at the upper end of that range. Within 1.5 eV of the Fermi level it is lowest (0.26) at +0.20 eV."]}, "run_times": {"this_property": ["Our DFT code, r²SCAN+rVV10 single point with density of states (6 atoms, 8×8×8 k-mesh, 15×15×15 k-mesh for the density of states): 21 s on 16 vCPUs (AMD EPYC)."]}}